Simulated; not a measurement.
{"material": "amorphous Zr₀.₉Al₀.₁O₁.₉₅ on 3C-SiC", "family": "amorphous insulators on silicon, germanium and other cubic channels", "design": {"channel": "3C-SiC", "host": "Zr", "guest": "Al", "share": 0.1, "nitrogen": 0}, "what": "one cell of amorphous Zr₀.₉Al₀.₁O₁.₉₅", "formula": "Al4Zr31O68", "method": "Quenched from the melt with the learned potential PET-MAD, which also gave the vibrations, and relaxed with its cell in r²SCAN (our DFT code). The gap with vibrations is from one snapshot, so its difference from the gap at rest is noisy. A gap is at Γ. It passes over one filled level for every 20 anions, and up to as many empty ones that are spread over fewer than ten atoms. The optical permittivity is from r²SCAN in VASP.", "check_against_measurements": {"summary": "This method failed its check, against internal photoemission from one group on 12 channels and photoemission from seven groups on silicon. Between channels, a change in the insulator's conduction edge over the channel's valence edge was 0.68 eV off (root mean square), where 0.5 was allowed and predicting no change gives 0.70. A change of insulator was 0.69 eV off for electrons, against 0.64, and 0.87 for holes, against 0.92. Without silica, both were about twice as far off as predicting no change. Against internal photoemission, the conduction edges of insulators other than silica lay 0.5 eV too low on silicon, on average, and 0.5 eV too high on germanium. Barriers for holes were 0.7 eV too high on average, and Al₂O₃'s and HfO₂'s on silicon 0.9 to 2.3 eV too high. Nine of the alloy channels weren't compared, SiGe among them. The channel's gap, which the barrier for electrons subtracts, is unchecked, as are the density, the permittivity and the bonds.", "properties": {}}, "caveats": ["By our own rule, a cell is partly crystallised if its cations' strongest Bragg peak is over half a perfect crystal's. Glassy ones have 0.15 to 0.4 of it, and some lie between.", "The hybrid's gaps of these glasses can miss those of real films by about 2 eV either way. Silica's is 9.9 eV against a measured 8.9 (Afanas'ev and Stesmans, 2000)."], "quench_ps": 14.1, "partly_crystallised": false, "density_g_cm3": 5.002, "optical_permittivity_zz": 4.272, "gap_ev": {"r2scan": 4.23, "hse06": 5.308, "dielectric_dependent_pbe0": 5.923, "dielectric_dependent_pbe0_with_vibrations": 5.765}, "cations": {"Al": {"anions_around": 5.0, "median_bond_angstrom": 1.843}, "Zr": {"anions_around": 6.774, "median_bond_angstrom": 2.142}}, "largest_force_left_ev_angstrom": 0.037, "structure_from_learned_potential": {"lattice_angstrom": [[11.002, 0.0, 0.0], [0.0, 11.002, 0.0], [0.0, 0.0, 11.002]], "sites_fractional": [["Al", 0.2956, 0.265, 0.4013], ["O", 0.3621, 0.3084, 0.556], ["Zr", 0.1856, 0.2829, 0.005], ["Zr", 0.3702, 0.9893, 0.3768], ["Zr", 0.5989, 0.2102, 0.2615], ["Zr", 0.5021, 0.1913, 0.9964], ["O", 0.6568, 0.9151, 0.8508], ["O", 0.3023, 0.9246, 0.2186], ["O", 0.5292, 0.3259, 0.1342], ["O", 0.7159, 0.0952, 0.6777], ["O", 0.2444, 0.8811, 0.4529], ["O", 0.3969, 0.8734, 0.708], ["Zr", 0.1172, 0.7599, 0.3539], ["O", 0.4024, 0.5545, 0.9817], ["Zr", 0.2265, 0.8558, 0.636], ["O", 0.8849, 0.3028, 0.0709], ["O", 0.3145, 0.8017, 0.966], ["Zr", 0.5263, 0.998, 0.7414], ["O", 0.9281, 0.0827, 0.3591], ["Zr", 0.922, 0.2471, 0.2445], ["Al", 0.7893, 0.6231, 0.7797], ["Zr", 0.3178, 0.515, 0.5232], ["O", 0.5994, 0.5702, 0.1053], ["O", 0.6598, 0.692, 0.4552], ["O", 0.7583, 0.1613, 0.1979], ["O", 0.3403, 0.41, 0.3334], ["Zr", 0.3277, 0.6606, 0.8547], ["O", 0.0586, 0.7646, 0.5364], ["O", 0.8858, 0.5505, 0.5256], ["O", 0.4838, 0.0316, 0.5452], ["O", 0.5378, 0.3854, 0.8491], ["Zr", 0.8618, 0.1297, 0.9886], ["O", 0.8919, 0.5536, 0.0522], ["O", 0.0801, 0.6345, 0.216], ["Zr", 0.9906, 0.3911, 0.4993], ["Zr", 0.8735, 0.9335, 0.2302], ["O", 0.4488, 0.0324, 0.909], ["O", 0.2648, 0.0971, 0.0633], ["O", 0.9258, 0.7533, 0.3458], ["Zr", 0.5308, 0.7, 0.6152], ["Zr", 0.0371, 0.6321, 0.666], ["O", 0.861, 0.7525, 0.6942], ["Zr", 0.1525, 0.0624, 0.1967], ["O", 0.5002, 0.6735, 0.8011], ["O", 0.5171, 0.8782, 0.3566], ["Zr", 0.158, 0.4652, 0.2651], ["O", 0.9682, 0.0805, 0.1399], ["O", 0.68, 0.5927, 0.6641], ["O", 0.4492, 0.6309, 0.2717], ["O", 0.9184, 0.0232, 0.8338], ["Zr", 0.8883, 0.6043, 0.2157], ["Zr", 0.4008, 0.9264, 0.0594], ["O", 0.5586, 0.8268, 0.0909], ["O", 0.439, 0.1753, 0.3714], ["O", 0.2078, 0.5988, 0.3964], ["O", 0.6748, 0.1791, 0.9352], ["O", 0.724, 0.6978, 0.9095], ["Zr", 0.8408, 0.1307, 0.5126], ["O", 0.2567, 0.4383, 0.1179], ["O", 0.7318, 0.5514, 0.3039], ["O", 0.227, 0.1197, 0.356], ["Zr", 0.3653, 0.3292, 0.7603], ["Zr", 0.5887, 0.5568, 0.9267], ["O", 0.51, 0.0849, 0.1454], ["O", 0.1031, 0.4233, 0.9285], ["O", 0.7776, 0.7597, 0.1597], ["O", 0.1456, 0.3388, 0.42], ["O", 0.8724, 0.2652, 0.8298], ["O", 0.1203, 0.4901, 0.6], ["Zr", 0.8015, 0.9322, 0.7379], ["O", 0.0612, 0.8977, 0.2353], ["Zr", 0.8285, 0.7748, 0.5005], ["Al", 0.7029, 0.8287, 0.0098], ["O", 0.9748, 0.2304, 0.6055], ["Zr", 0.6074, 0.712, 0.2557], ["O", 0.1106, 0.2605, 0.1856], ["Zr", 0.9255, 0.4253, 0.9326], ["O", 0.0513, 0.169, 0.9434], ["O", 0.3469, 0.6892, 0.5789], ["O", 0.7989, 0.9552, 0.052], ["Zr", 0.5388, 0.2218, 0.5346], ["O", 0.17, 0.7203, 0.7578], ["O", 0.6651, 0.1114, 0.4323], ["Zr", 0.4328, 0.4866, 0.1634], ["O", 0.8463, 0.2974, 0.4174], ["O", 0.2047, 0.2466, 0.7778], ["O", 0.3585, 0.2911, 0.9448], ["O", 0.5976, 0.3455, 0.3916], ["O", 0.6822, 0.3322, 0.6039], ["O", 0.9717, 0.4371, 0.295], ["O", 0.6405, 0.8671, 0.6047], ["Al", 0.6183, 0.9518, 0.4608], ["O", 0.3278, 0.4994, 0.7242], ["O", 0.5052, 0.5299, 0.5253], ["Zr", 0.6862, 0.4923, 0.4797], ["O", 0.5044, 0.1943, 0.7259], ["O", 0.143, 0.0023, 0.6915], ["O", 0.8754, 0.9509, 0.5647], ["Zr", 0.6918, 0.295, 0.7849], ["O", 0.7445, 0.4662, 0.8587], ["O", 0.9362, 0.5578, 0.7929], ["Zr", 0.0559, 0.147, 0.7597], ["O", 0.749, 0.8974, 0.3724]]}, "structure_after_r2scan": {"lattice_angstrom": [[11.202, 0.079, -0.117], [0.079, 10.736, -0.14], [-0.117, -0.14, 11.111]], "sites_fractional": [["Al", 0.2948, 0.2628, 0.4004], ["O", 0.3589, 0.3034, 0.5547], ["Zr", 0.1896, 0.2812, 0.0084], ["Zr", 0.3665, 0.9845, 0.3789], ["Zr", 0.5948, 0.2059, 0.2605], ["Zr", 0.5174, 0.2065, 0.9882], ["O", 0.6589, 0.9168, 0.8447], ["O", 0.3075, 0.9286, 0.2152], ["O", 0.5331, 0.3319, 0.1367], ["O", 0.7216, 0.1035, 0.6757], ["O", 0.2452, 0.8772, 0.454], ["O", 0.3971, 0.8751, 0.7092], ["Zr", 0.1134, 0.7591, 0.3623], ["O", 0.4069, 0.5575, 0.9826], ["Zr", 0.2253, 0.854, 0.6364], ["O", 0.8837, 0.3016, 0.0705], ["O", 0.3248, 0.8094, 0.9595], ["Zr", 0.5248, 0.9974, 0.7405], ["O", 0.9166, 0.0816, 0.3599], ["Zr", 0.9159, 0.2478, 0.2438], ["Al", 0.7879, 0.6211, 0.7792], ["Zr", 0.3146, 0.5103, 0.5262], ["O", 0.6022, 0.5733, 0.1084], ["O", 0.6461, 0.6864, 0.4545], ["O", 0.7545, 0.1661, 0.2006], ["O", 0.338, 0.4085, 0.3344], ["Zr", 0.3351, 0.6621, 0.8514], ["O", 0.0674, 0.7656, 0.545], ["O", 0.8875, 0.559, 0.5241], ["O", 0.4847, 0.0319, 0.544], ["O", 0.5463, 0.3728, 0.8679], ["Zr", 0.8687, 0.1252, 0.9855], ["O", 0.8874, 0.5554, 0.0533], ["O", 0.0767, 0.631, 0.221], ["Zr", 0.9933, 0.3952, 0.4973], ["Zr", 0.8747, 0.9315, 0.2327], ["O", 0.4536, 0.0424, 0.9061], ["O", 0.258, 0.0928, 0.0604], ["O", 0.9256, 0.7561, 0.3526], ["Zr", 0.5298, 0.6955, 0.6156], ["Zr", 0.0353, 0.6389, 0.6756], ["O", 0.8609, 0.7524, 0.6948], ["Zr", 0.1526, 0.0603, 0.1952], ["O", 0.5053, 0.6642, 0.7985], ["O", 0.5145, 0.8789, 0.3523], ["Zr", 0.159, 0.4606, 0.2653], ["O", 0.9682, 0.0806, 0.1434], ["O", 0.6869, 0.5956, 0.6553], ["O", 0.4546, 0.6372, 0.2716], ["O", 0.9203, 0.0186, 0.8297], ["Zr", 0.8886, 0.6036, 0.2182], ["Zr", 0.4043, 0.9396, 0.0569], ["O", 0.5637, 0.8345, 0.0884], ["O", 0.4362, 0.1714, 0.3675], ["O", 0.2067, 0.5972, 0.4005], ["O", 0.6862, 0.174, 0.9294], ["O", 0.723, 0.6971, 0.9098], ["Zr", 0.835, 0.1366, 0.5131], ["O", 0.2589, 0.4393, 0.1194], ["O", 0.7391, 0.5556, 0.3075], ["O", 0.224, 0.1175, 0.3571], ["Zr", 0.3601, 0.3202, 0.7624], ["Zr", 0.593, 0.5553, 0.9329], ["O", 0.5125, 0.0924, 0.1345], ["O", 0.0998, 0.4217, 0.935], ["O", 0.7799, 0.7605, 0.1595], ["O", 0.1491, 0.3417, 0.4228], ["O", 0.8767, 0.2635, 0.8267], ["O", 0.1167, 0.4939, 0.6042], ["Zr", 0.7984, 0.9339, 0.7329], ["O", 0.0612, 0.8969, 0.2404], ["Zr", 0.818, 0.762, 0.4993], ["Al", 0.7043, 0.8312, 0.01], ["O", 0.973, 0.2337, 0.6029], ["Zr", 0.6116, 0.7208, 0.2554], ["O", 0.1127, 0.2623, 0.1856], ["Zr", 0.9264, 0.4266, 0.9332], ["O", 0.0533, 0.1676, 0.944], ["O", 0.3452, 0.6858, 0.5869], ["O", 0.805, 0.9541, 0.0511], ["Zr", 0.5352, 0.2239, 0.5321], ["O", 0.1737, 0.7222, 0.7626], ["O", 0.6618, 0.1094, 0.431], ["Zr", 0.4323, 0.4932, 0.1626], ["O", 0.8413, 0.3052, 0.4189], ["O", 0.2017, 0.2455, 0.7739], ["O", 0.3576, 0.2871, 0.944], ["O", 0.5914, 0.3467, 0.3902], ["O", 0.6801, 0.3311, 0.6022], ["O", 0.9731, 0.4351, 0.2986], ["O", 0.6385, 0.8668, 0.6026], ["Al", 0.6162, 0.9488, 0.4588], ["O", 0.3277, 0.4933, 0.7277], ["O", 0.5011, 0.5228, 0.5315], ["Zr", 0.6841, 0.488, 0.4763], ["O", 0.5069, 0.1969, 0.7214], ["O", 0.1383, 0.0027, 0.6899], ["O", 0.8619, 0.9475, 0.5579], ["Zr", 0.6977, 0.2897, 0.7813], ["O", 0.7446, 0.467, 0.8515], ["O", 0.9355, 0.5581, 0.7956], ["Zr", 0.051, 0.15, 0.7602], ["O", 0.737, 0.8816, 0.3655]]}, "run_times": ["r²SCAN and HSE06 on the channel's crystal in our DFT code (8 atoms): 9 s on 16 vCPUs (AMD EPYC).", "melt, quench and vibrations of the glass with PET-MAD, 6 runs (103 atoms): 2,084 to 2,220 s each on 4 vCPUs (AMD EPYC).", "r²SCAN relaxation of the glass in our DFT code, 6 runs (103 atoms): 127 to 911 s each on 16 vCPUs (AMD EPYC, Intel Xeon).", "levels of the glass in our DFT code, once with HSE06 and twice with dielectric-dependent PBE0, 6 runs (103 atoms): 203 to 425 s each on 16 vCPUs (AMD EPYC, Intel Xeon).", "melt and quench of the insulator on the channel with PET-MAD, 10 runs (221 atoms): 503 to 1,249 s each on 16 vCPUs (AMD EPYC, Intel Xeon).", "r²SCAN relaxation of the stack in our DFT code, 10 runs (221 atoms): 75 to 328 s each on 16 vCPUs (AMD EPYC, Intel Xeon)."]}